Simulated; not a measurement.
{"series": "HfCl* + H* → Hf* + HCl*, on the clean faces of conductors", "what_changes": "the face", "about": "These values are gathered from the members' own records, and the series may have further members that aren't given here. A pair of members is compared in the methods that have both. The methods disagree on it if two put it in opposite orders, each by more than any stated margin, and it's otherwise too close to tell if one is within that margin. Signs are counted likewise. A percentage is null where the mean size is within the margin. Agreement between methods doesn't show that they're right.", "quantities": [{"quantity": "the barrier, as the rise from the reactants to the highest of them, the top and the products, in eV", "methods_and_checks": ["Plane-wave PAW DFT. rev-vdW-DF2 made the structures and vibrations, from starts that learned potentials proposed, and r²SCAN+rVV10, optB88-vdW and RPBE are single points on those structures. optB88-vdW is close kin to rev-vdW-DF2, so their agreement shows little, and RPBE has no dispersion, so it binds large fragments too weakly. A star marks what is adsorbed. Each fragment is alone in its cell on a clean face, where a film that grows is crowded and rough. Energies are electronic, with no zero-point energy unless they say so. Against 15 barriers of small molecules on Ru, Rh, Ir and NiAl, derived from measurements (three are those of functionals that match molecular beams, one of them RPBE), the mean absolute error was 0.41 eV (46% of the mean size) in rev-vdW-DF2, 0.50 (55%) in r²SCAN+rVV10, 0.35 (39%) in optB88-vdW and 0.16 (18%) in RPBE. On average rev-vdW-DF2 put the 7 from the gas 0.56 eV (77%) too low, the 5 splittings on the surface 0.29 eV (31%) too low and the 3 recombinations 0.28 eV (22%) too high. In rev-vdW-DF2, 29 differences between them of over 0.2 eV (0.87 on average) were 58% off, and 86% had the right sign. So rev-vdW-DF2 missed our pass mark (0.2 eV and 25%, with differences under 50% off and 85% right in sign). RPBE met it. Trends between faces are barely tested. No measured case had a halogen, a precursor or a large ligand, or was on Mo or a silicide. In all 26 whole reactions that were checked against tabulated enthalpies (of metal halides, carbonyls and RuO₄), all four methods put the way from the gaseous precursor to the film too far uphill, by a mean 1.6 to 1.9 eV a molecule (47% to 57% of the mean size). Their spread doesn't show this error, and how it's shared among the steps is unknown."], "members": [{"member": "HfN(100)", "note": "On the lowest proposed path DFT couldn't converge this step's saddle, so the barrier is only an estimate, which may be too high or too low. No minimum was found for HCl on this face, so the barrier leaves out the products. With HCl as a gas they lie 3.43 eV above the reactants in rev-vdW-DF2, and 0.19 eV above this top, so freeing it takes at least that much more. The minimum just before the top, with the reactants side by side, lies 0.98 eV below them apart, so the barrier from there is that much higher.", "rev-vdW-DF2": 3.24, "r²SCAN+rVV10": 3.69, "optB88-vdW": 3.37, "RPBE": 3.12}, {"member": "HfSi(210)", "note": "On the lowest proposed path DFT found no saddle, and its products relaxed straight back to the reactants. The path may rise further, so the barrier is a lower bound for it. No minimum was found for HCl on this face, so the barrier leaves out the products. With HCl as a gas they lie 2.96 eV above the reactants in rev-vdW-DF2, and 0.38 eV above this top, so freeing it takes at least that much more.", "rev-vdW-DF2": 2.59, "r²SCAN+rVV10": 2.82, "optB88-vdW": 2.62, "RPBE": 2.45}], "agreement": {"margin": 0.05, "all methods but RPBE": {"on_each_member's_sign": {"agree": 2, "disagree": 0}, "on_each_pair's_order": {"agree": 1, "disagree": 0}}, "all methods": {"on_each_member's_sign": {"agree": 2, "disagree": 0}, "on_each_pair's_order": {"agree": 1, "disagree": 0}}, "r²SCAN+rVV10 against rev-vdW-DF2": {"on_each_member's_sign": {"agree": 2, "disagree": 0}, "on_each_pair's_order": {"agree": 1, "disagree": 0}, "mean_difference": 0.34, "mean_absolute_difference_as_percent_of_the_mean_size": 11.7, "mean_absolute_difference_in_changes_between_members_as_percent_of_their_mean_size": 33.8}, "optB88-vdW against rev-vdW-DF2": {"on_each_member's_sign": {"agree": 2, "disagree": 0}, "on_each_pair's_order": {"agree": 1, "disagree": 0}, "mean_difference": 0.08, "mean_absolute_difference_as_percent_of_the_mean_size": 2.7, "mean_absolute_difference_in_changes_between_members_as_percent_of_their_mean_size": 15.4}, "RPBE against rev-vdW-DF2": {"on_each_member's_sign": {"agree": 2, "disagree": 0}, "on_each_pair's_order": {"agree": 1, "disagree": 0}, "mean_difference": -0.13, "mean_absolute_difference_as_percent_of_the_mean_size": 4.5, "mean_absolute_difference_in_changes_between_members_as_percent_of_their_mean_size": 3.1}}}]}